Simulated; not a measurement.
{"formula": "NaAgOsBr6", "space_group": "P-31c", "property": "band gap", "method": {"name": "HSE06, without phonons or spin–orbit coupling", "program": "dft", "known_error": "In our one test on a magnet of a 4d or 5d metal HSE06's gap was about 2 eV wider than the measured one, and in 44 magnetic insulators of 3d metals it missed by 0.7 eV on average."}, "notes": ["HSE06 with spin–orbit coupling isn't set up here for magnets.", "Spin–orbit coupling, which is left out, may change this gap.", "The remaining notes are on the crystal's structure and ground state.", "r²SCAN+rVV10 can choose the wrong magnetic order, or give one to a crystal that really has none."], "caution": "The crystal's structure or ground state is in some doubt; see the notes after the results.", "structure": {"cell": {"a": 6.862, "c": 11.853}, "sites": [["Na", "2c", "1/3", "2/3", 0.25], ["Ag", "2b", 0, 0, 0], ["Os", "2d", "2/3", "1/3", 0.25], ["Br", "12i", 0.0387, 0.3702, 0.6268]], "relaxed_in": "r²SCAN+rVV10", "starting_structure": "a calculated one from the Alexandria database"}, "values": {"band_gap_eV": 1.26, "gap_type": "indirect", "valence_top_at": "Γ", "conduction_bottom_at": "M", "least_direct_gap_eV": 1.32, "least_direct_gap_at": "Γ", "band_gap_with_spin_orbit_eV": null}, "ground_state": {"method": "r²SCAN+rVV10", "program": "dft", "energy_above_hull_meV_per_atom": 45, "band_gap_eV": 0.27, "magnetic_order": "antiferromagnetic"}, "notes_on_the_results": {"notes": ["The remaining notes are on the crystal's structure and ground state.", "A distortion to a lower symmetry strains the crystal by up to 0.3% and shifts atoms by up to 0.02 Å, which is averaged out in the structure that is given.", "The ground state leaves out spin–orbit coupling, which is strong on Os, and can change or remove the moments, and with them the order and any gap."]}, "run_times": {"this_property": ["HSE06 single point with band energies (18 atoms, 18 k-points, bands at 6 k-points, spin-polarised): 2.5 min on 16 vCPUs (Intel Xeon)."]}}